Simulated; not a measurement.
{"formula": "Nb3Co3C", "space_group": "Fd-3m", "property": "plasma frequency and Fermi velocity", "method": {"name": "r²SCAN", "program": "The DFT code and BoltzTraP2 26.3.1", "known_error": "In our tests on 28 metals, its plasma frequencies missed the measured ones by 13% in the median and were mostly too high, most of all in the magnets Fe and FeSn, at 1.7 and 2.6 times the measured."}, "notes": ["BoltzTraP2 interpolated the bands from 364 irreducible k-points. The sums over the Fermi surface are at 300 K, without spin–orbit coupling. The plasma frequency is Drude's, unscreened. All electrons are taken to have one mean free path λ, which isn't calculated. Correlations that make electrons heavier are left out.", "These are the figures of the magnetic order that is given, and can change much with that order.", "The remaining notes are on the crystal's structure and ground state.", "r²SCAN puts the magnetic metals Cr, Fe and Co too low in energy beside many of their compounds, so one that has been made can seem unstable, most of all where that element is among its competing phases.", "r²SCAN can give a metal moments that are too large, or that the real one lacks, and can choose the wrong order."], "values": {"plasma_frequency_eV": 2.66, "rms_fermi_velocity_1e5_m_per_s": 2.06, "resistivity_times_mean_free_path_1e-16_ohm_m2": 16.8, "spin_polarisation_of_current_percent": 56}, "structure": {"origin_choice": 2, "cell": {"a": 11.373}, "sites": [["Nb", "48f", 0.4322, 0.125, 0.125], ["Co", "16c", 0, 0, 0], ["Co", "32e", 0.2012, 0.2012, 0.2012], ["C", "16d", 0.5, 0.5, 0.5]], "relaxed_in": "r²SCAN", "starting_structure": "a calculated one from the Materials Project"}, "ground_state": {"method": "r²SCAN", "program": "dft", "energy_above_hull_meV_per_atom": 36, "magnetic_order": "ferromagnetic"}, "notes_on_the_results": {"notes": ["The mean plasma frequency is 2.35 eV for the majority spin and 1.25 eV for the minority spin, which add in squares. In these sums the two spins have 0.39 and 0.45 states per eV and atom, with root-mean-square velocities of 2.68 and 1.32 × 10⁵ m/s. With one relaxation time, the current's spin polarisation is 56%, in favour of the majority spin."]}, "run_times": {"this_property": ["r²SCAN single point with band energies, 14 runs (28 atoms, 6×6×6 k-mesh, spin-polarised): from 32 s (bands at 16 k-points) to 1.9 min (bands at 160 k-points) on 16 vCPUs (AMD EPYC), summing to 17 min.", "BoltzTraP2, band interpolation and Boltzmann transport, 5 runs (28 atoms): from 6 s (35 bands, 16 irreducible k-points) to 14 s (35 bands, 364 irreducible k-points) on 4 vCPUs (AMD EPYC), summing to 42 s.", "Together these used 4.6 vCPU-hours."]}}